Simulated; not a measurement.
{"formula": "ScNiBi", "space_group": "F-43m", "property": "band gap under pressure", "method": {"name": "r²SCAN, from cells of slightly less and more volume with the shape and atoms relaxed, at 0 K", "program": "dft", "known_error": "In our tests of r²SCAN on nine mostly stiff crystals without moments, the gap's dE/d ln V was on average 1.0 eV from the measured one and its dE/dP 7 meV per GPa, though a soft crystal's error per GPa can be many times that."}, "notes": ["The slopes leave out spin–orbit coupling, which can change them.", "The remaining notes are on the crystal's structure and ground state.", "Without spin–orbit coupling, the gap in r²SCAN of a compound of Pb, Bi or Po can be far wider than the real one, as it is in PbTe and Bi₂Te₃."], "caution": "Some of these results are doubtful; see the notes after them.", "values": {"gap_slope_with_pressure_meV_per_GPa": 2.2, "gap_slope_with_log_volume_eV": -0.22, "least_direct_gap_slope_with_log_volume_eV": -2.52, "hydrostatic_bulk_modulus_GPa": 99.3}, "structure": {"cell": {"a": 6.21}, "sites": [["Sc", "4a", 0, 0, 0], ["Ni", "4c", 0.25, 0.25, 0.25], ["Bi", "4b", 0.5, 0.5, 0.5]], "relaxed_in": "r²SCAN", "starting_structure": "a calculated one from the Materials Project"}, "ground_state": {"method": "r²SCAN", "program": "dft", "energy_above_hull_meV_per_atom": 0, "band_gap_eV": 0.26, "band_gap_with_spin_orbit_eV": 0.21, "magnetic_order": "none"}, "notes_on_the_results": {"notes": ["With 1% less and more volume (steps of 0.01 in ln V), and the shape and atoms relaxed, the pressure changes by +1.02 and −0.97 GPa, which is a bulk modulus of 99.3 GPa.", "The r²SCAN gap changes by +2 meV when squeezed and by −2 meV when stretched, so dE/d ln V is −0.22 eV and dE/dP is 2.2 meV per GPa.", "The least direct gap changes by +25 meV when squeezed and by −25 meV when stretched, so its dE/d ln V is −2.52 eV and its dE/dP is 25.4 meV per GPa.", "A slope of under 1 eV in the volume is within the method's error, so even its sign is unsure."]}, "run_times": {"this_property": ["r²SCAN relaxation in a fixed cell, 3 runs (3 atoms, 9×9×9 k-mesh, 1 step): 3 to 7 s each on 4 vCPUs, summing to 13 s.", "r²SCAN single point with band energies, 3 runs (3 atoms, 7×7×7 k-mesh, bands at 74 k-points): 3 to 6 s each on 4 vCPUs, summing to 12 s.", "Together these used 1.7 vCPU-minutes."]}}